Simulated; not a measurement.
{"formula": "Mg2Ge", "space_group": "Fm-3m", "property": "the electronic and static permittivities, Born charges and optical vibrations at Γ", "method": {"name": "the dielectric response, starting from the crystal as relaxed in r²SCAN+D4", "program": "our DFT code", "run_in": "r²SCAN+D4", "as_run": ["Our DFT code calculated the response to a field by perturbation theory in r²SCAN, and the vibrations at Γ from displacements in r²SCAN+D4, for the relaxed crystal."], "by_quantity": ["birefringence: r²SCAN, of the electrons alone, at long wavelengths; in size", "electronic permittivity: r²SCAN", "refractive index: r²SCAN, of the electrons alone, at long wavelengths"], "in_general": "Perturbation theory gives the electronic permittivity and, except in most magnets, the Born charges. Where it can't take the ground state's functional, another stands in. Harmonic vibrations give the ions' part. Against measurements, r²SCAN's electronic permittivity was typically 5% off (HSE06's 2%), at worst 31% high or 66% low, and the top frequency 3%. Across 120 crystals, r²SCAN's static permittivity was typically 4% off below 20, and 21% above. Our DFT code gives the electrons' response and force constants. A repeat uses VASP. Our own scripts take slopes where runs give only forces or Berry phases, impose symmetry and sum rules, find the modes, and apply Gonze and Lee's formulas."}, "notes": ["Our DFT code calculated the response to a field by perturbation theory in r²SCAN, and the vibrations at Γ from displacements in r²SCAN+D4, for the relaxed crystal."], "values": {"electronic_permittivity": "12.9 (in r²SCAN)", "static_permittivity": 19.3, "refractive_index": "3.591 (in r²SCAN)", "birefringence": "0 (in r²SCAN)", "lowest_optical_vibration_at_Γ_in_cm⁻¹": 224, "highest_vibration_at_Γ_without_the_longitudinal_shift_in_cm⁻¹": 266, "highest_vibration_at_Γ_with_the_longitudinal_shift_in_cm⁻¹": 273}, "structure": {"cell": {"a": 6.347}, "sites": [["Mg", "8c", 0.25, 0.25, 0.25], ["Ge", "4a", 0, 0, 0]], "relaxed_in": "r²SCAN+D4", "starting_structure": "a measured one from the Crystallography Open Database"}, "notes_on_the_results": {"notes": ["Electronic permittivity ε∞, with the ions held: 12.90. Well below the gap and above the vibrations, the mean gives a refractive index of 3.591.", "Born charges in e, as means over directions: Mg +1.73, Ge −3.47.", "Static permittivity, with the ions free and the cell held: 19.3. The ions' part comes from the vibration at 224 cm⁻¹, whose kinetic energy is 60% Mg and 40% Ge.", "Optical vibrations at Γ, without the longitudinal shift, in cm⁻¹: 224* (×3), 266 (×3). Those marked * are infrared-active. The lowest one's kinetic energy is 60% Mg and 40% Ge, and the highest one's 100% Mg. With the field that a long polar wave brings, the highest frequency in any direction is 273 cm⁻¹, and that vibration's kinetic energy is 60% Mg and 40% Ge."]}, "run_times": {"this_calculation": ["Our DFT code, r²SCAN+D4 finite-difference Γ-point phonons with their ground state (3 atoms, 6×6×6 k-mesh): 6 s on 4 vCPUs (Intel Xeon).", "Our DFT code, r²SCAN DFPT permittivity and Born charges with their ground state (3 atoms, 6×6×6 k-mesh, 8×8×8 k-mesh for the field's response in a reduced basis): 30 s on 4 vCPUs (Intel Xeon).", "Together these used 2.4 vCPU-minutes."]}}